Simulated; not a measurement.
{"formula": "CsRbBeBr4", "space_group": "P2_1/m", "property": "band gap", "method": {"name": "HSE06, without phonons or spin–orbit coupling, but for the values that name the coupling", "program": "dft"}, "notes": ["Coordinates of k are in the reciprocal axes of the conventional cell."], "values": {"band_gap_eV": 5.86, "gap_type": "indirect, but nearly direct", "valence_top_at": "zone-boundary point k = (0.5, 0, 0)", "conduction_bottom_at": "Γ", "least_direct_gap_eV": 5.87, "least_direct_gap_at": "Γ", "band_gap_with_spin_orbit_eV": 5.8}, "structure": {"cell": {"a": 6.754, "b": 7.289, "c": 10.069, "beta": 111.17}, "sites": [["Cs", "2e", 0.1415, 0.25, 0.3931], ["Rb", "2e", 0.2978, 0.25, 0.9725], ["Be", "2e", 0.6546, 0.25, 0.7755], ["Br", "2e", 0.8242, 0.25, 0.0118], ["Br", "2e", 0.8785, 0.25, 0.6643], ["Br", "4f", 0.4556, 0.0046, 0.7199]], "relaxed_in": "r²SCAN+rVV10", "starting_structure": "a calculated one from the Alexandria database"}, "ground_state": {"method": "r²SCAN+rVV10", "program": "dft", "energy_above_hull_meV_per_atom": 0, "band_gap_eV": 5.28, "magnetic_order": "none"}, "notes_on_the_results": {"notes": ["The gap with spin–orbit coupling is HSE06's, less the 0.06 eV that the coupling takes from the gap in r²SCAN on this structure."], "on_the_method": {"known_error": "In our tests on ten ionic halides to which it gave 4 to 6 eV, HSE06 was 1.1 to 2.6 eV narrower than the measured band gap."}}, "run_times": {"this_property": ["HSE06 single point with band energies (14 atoms, 12 k-points, bands at 7 k-points): 23 s on 16 vCPUs (Intel Xeon).", "r²SCAN single point (14 atoms, 24 k-points): 15 s on 4 vCPUs (Intel Xeon).", "r²SCAN single point (14 atoms, 90 k-points): 9 s on 16 vCPUs (Intel Xeon).", "r²SCAN single point with band energies (14 atoms, 24 k-points, bands at 76 k-points): 28 s on 16 vCPUs (Intel Xeon).", "r²SCAN single point with band energies, 2 runs (14 atoms, 24 k-points): 11 s (bands at 25 k-points) and 15 s (bands at 10 k-points) on 4 vCPUs.", "r²SCAN+SOC single point with band energies (14 atoms, 24 k-points, with a search for the band edges over many further k-points): 20 s on 16 vCPUs (Intel Xeon).", "Together these used 24 vCPU-minutes.", "Of these, the runs added for a study of the band edges with spin–orbit coupling (methods run: r²SCAN, r²SCAN+SOC) used 18 vCPU-minutes.", "A calculation may also rest on runs that weren't added for it."]}}